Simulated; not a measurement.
{"formula": "YScHf2N4", "space_group": "Imma", "property": "orbital make-up of the electronic states", "method": {"name": "r²SCAN, with Löwdin's projections of the states", "program": "our DFT code", "known_error": "In our tests on 61 crystals, our DFT code and VASP agreed within 0.05 eV on a centre and 1 point on a share nine times in ten, but another choice of orbitals often changes a share by 10 to 60% of itself, and typically moves a centre by 0.1 eV, or by 0.3 for an early metal's d and 0.7 for a metal's p."}, "notes": ["Our DFT code projects the states on free atoms' orbitals, made orthogonal by Löwdin's method, and our own script averages over energy, so counts and shares are approximate.", "A shell's centre is the mean energy of the middle 80% of its filled states, over all its element's atoms, and its marks are the means around their 10% and 90% points. Its count includes its share of the bonds, so a formally empty shell has one too.", "What a shell has below the lowest energy that is counted, as in the 2s bands of N, O and F, is left out, so its count can be short.", "Energies are from the Fermi level, and states are counted down to −12 eV. A shell may have gaps between its marks, so its centre is a mean and needn't be a level. Weight in a distant band can pull a mark far out, and the centre too.", "Densities of states are of both spins, and are converged to about 5%, except beside narrow peaks and in dips. Those at the Fermi level are averaged over about 0.1 eV, so beside a steep edge they take in its tail.", "The rest of the states lies in shells that aren't named, such as most elements' outer s, or in no orbital, as between the atoms. Most metals' empty p shells aren't projected on, so their neighbours' counts and shares take in part of that weight.", "The d shells of Y and Sc are wide enough to take in part of the neighbours' states, so their weight in the filled states and at the Fermi level can be too high.", "These states are calculated without spin–orbit coupling, which would split Hf 5d."], "structure": {"cell": {"a": 6.496, "b": 6.529, "c": 9.21}, "sites": [["Y", "4c", 0.25, 0.25, 0.25], ["Sc", "4a", 0, 0, 0], ["Hf", "4b", 0, 0, 0.5], ["Hf", "4d", 0.25, 0.25, 0.75], ["N", "8h", 0, 0.0155, 0.7472], ["N", "8i", 0.245, 0.25, 0.5075]], "relaxed_in": "r²SCAN", "starting_structure": "a calculated one from the Alexandria database"}, "values": {"filled_shells": {"Y 4d": {"electrons_per_atom": 1.7, "centre_eV": -4.27, "lower_mark_eV": -6.6, "upper_mark_eV": -0.7}, "Sc 3d": {"electrons_per_atom": 1.5, "centre_eV": -3.79, "lower_mark_eV": -6.1, "upper_mark_eV": -0.5}, "Hf 5d": {"electrons_per_atom": 2.2, "centre_eV": -4.69, "lower_mark_eV": -6.7, "upper_mark_eV": -0.8}, "N 2p": {"electrons_per_atom": 4.2, "centre_eV": -4.87, "lower_mark_eV": -6.5, "upper_mark_eV": -3.5}}, "states_at_the_fermi_level_per_eV_per_atom": 0.21, "mean_states_per_eV_per_atom_in_ranges_from_the_fermi_level": {"−1.5 to 0 eV": 0.14, "−0.3 to 0 eV": 0.21, "0 to 0.3 eV": 0.22, "0 to 1.5 eV": 0.32}, "shares_at_the_fermi_level_percent": {"Hf 5d": 42, "Sc 3d": 21, "N 2p": 17, "Y 4d": 17, "the rest": 3}, "states_at_the_fermi_level_per_eV_per_atom_of_its_element": {"Y 4d": 0.28, "Sc 3d": 0.36, "Hf 5d": 0.36, "N 2p": 0.074}}, "ground_state": {"method": "r²SCAN", "program": "our DFT code", "energy_above_hull_meV_per_atom": 26, "magnetic_order": "none"}, "notes_on_the_results": {"notes": ["Within 1.5 eV of the Fermi level the density of states, per eV and atom and averaged over about 0.1 eV, is highest (0.43) at the upper end of that range. Within 1.5 eV of the Fermi level it is lowest (0.073) at the lower end of that range."]}, "run_times": {"this_property": ["Our DFT code, r²SCAN single point with density of states (16 atoms, 7×7×7 k-mesh, 13×13×13 k-mesh for the density of states): 55 s on 16 vCPUs (AMD EPYC)."]}}